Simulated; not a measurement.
{"formula": "Cs", "space_group": "Fm-3m", "property": "relaxed structure and ground state", "method": {"name": "BEEF-vdW", "program": "VASP 6.6.1", "in_general": "The crystal is relaxed with density functional theory in VASP, a plane-wave PAW code, using BEEF-vdW, a nonlocal van der Waals functional that was trained on molecules, solids and surfaces, with spin. DFT starts from a learned potential's guess (PET-MAD or PET-OMat) where that lies near the starting structure, and from the starting structure too where the guess goes far. A few collinear magnetic orders are tried wherever a moment survives, and the relaxation keeps the starting symmetry unless such an order lowers it. All this is at 0 K, for perfectly ordered crystals, without zero-point energy, spin–orbit coupling or a Hubbard U. VASP gives the energies, forces and stresses, and our own optimiser moves the atoms and the cell, with the stress corrected for the finite cutoff."}, "structure": {"cell": {"a": 7.895}, "sites": [["Cs", "4a", 0, 0, 0]], "relaxed_in": "BEEF-vdW", "starting_structure": "a calculated one from the Materials Project", "before_relaxation": {"space_group": "Fm-3m", "cell": {"a": 7.897}, "sites": [["Cs", "4a", 0, 0, 0]]}}, "values": {"volume_Å3_per_atom": 123.02, "density_g_per_cm3": 1.79, "formation_energy_eV_per_atom": -0.003, "band_gap_eV": 0.0, "magnetic_order": "none"}, "notes_on_the_results": {"notes": ["Relaxed Cs: space group Fm-3m, 1 atom in the primitive cell, 123.02 Å³ per atom, 1.79 g/cm³", "Neighbours: Cs has 12 Cs at 5.58 Å [cuboctahedron].", "Formation energy: −0.003 eV per atom, from bcc Cs (space group Im-3m).", "Magnetism: no moments survive from a start with parallel spins.", "Band gap (BEEF-vdW): none, so it is a metal. The density of states at the Fermi level, averaged over about 0.1 eV, is 1.32 per eV per atom."]}, "run_times": {"this_calculation": ["VASP, BEEF-vdW single point (1 atom, 4×4×4 k-mesh, spin-polarised, light settings): 21 s on 16 vCPUs (AMD EPYC).", "The learned potential PET-OMat, finite-difference Hessian to precondition DFT's relaxation, 2 runs (1 atom): 8 to 9 s each on 4 vCPUs (AMD EPYC).", "VASP, BEEF-vdW relaxation, 2 runs (1 atom, 3 steps): 52 s (7×7×7 k-mesh) and 56 s (1,024 k-points) on 16 vCPUs (AMD EPYC).", "VASP, BEEF-vdW single point with band energies (1 atom, 7×7×7 k-mesh, bands at 45 k-points): 23 s on 16 vCPUs (Intel Xeon).", "Together these used 42 vCPU-minutes."]}}